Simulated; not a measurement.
{"formula": "Cd3BeS4", "space_group": "I-42m", "property": "point defect", "of": {"defect": "interstitial H"}, "method": {"name": "r²SCAN supercell at one k-point, searched from several starting structures in PBEsol, corrected for its size, and set against HSE06's band edges", "program": "VASP 6.6.1, with our DFT code for the band edges and the permittivity, and pydefect 0.10.1 for the correction", "known_error": "Hydrogen's levels were 0.07 eV from measured ones on average in eight semiconductors; formation energies were 0.5 eV off for Schottky and Frenkel pairs, nearly all in halides, and a like calculation of neutral oxygen vacancies was 0.8 eV off."}, "notes": ["Charges from +1 to −1 were calculated, in a supercell of 48 atoms whose images lie 10.5 Å apart. There, at one mean-value k-point, away from Γ, VASP relaxed ten defect structures with PBEsol, and then, with r²SCAN, the best at each charge that the defect held. A relaxation stops, often at its first step in the second functional, once it is predicted to gain under 4 meV more in the first or 8 meV in the second, and that gain is counted. One that runs out of steps may have up to 50 meV left. The size correction (after Kumagai and Oba) uses a static permittivity of 8.9 to 9.2 by axis.", "H₂ is taken as no richer than at 1000 K and 1 bar, and all else is at 0 K. Steam and hydrogen's other gaseous compounds are counted only as solids at 0 K, so in a crystal that hydrogen reduces easily the true formation energy is higher.", "Only its likeliest places were calculated, so a lower one may have been missed. Only the nearest neighbours are listed, so longer bonds may be left out. HSE06 often makes so wide a gap too narrow, by a few tenths of an eV or, in the widest, by over 2 eV, so levels may lie further from one edge or both than is given, and one just inside the true gap may be missed. The edges' error also passes into the formation energies of charged states, and of those with a shallow or localised carrier.", "The remaining notes are on the crystal's structure and ground state.", "The gap in r²SCAN is typically 20 to 30% too narrow, by our tests."], "values": {"host_band_gap_eV": 2.71, "stable_charges": [1, -1], "transition_levels": [{"charges": "+1/-1", "above_valence_band_eV": 2.11, "below_conduction_band_eV": 0.6}], "formation_energy_with_fermi_level_at_valence_band_top_eV": {"+1": 0.1, "-1": 4.32}, "formation_energy_with_fermi_level_in_mid_gap_eV": 1.45, "growth_for_these_energies": {"favours_the_defect": "most", "chemical_potentials_from_elements_at_0_K_eV": {"H": -0.71}, "in_equilibrium_with": ["H₂ gas at 1000 K and 1 bar"]}}, "structure": {"cell": {"a": 5.634, "c": 11.119}, "sites": [["Cd", "2a", 0, 0, 0], ["Cd", "4d", 0, 0.5, 0.25], ["Be", "2b", 0, 0, 0.5], ["S", "8i", 0.2186, 0.2186, 0.3887]], "relaxed_in": "r²SCAN", "starting_structure": "a calculated one from the Alexandria database"}, "ground_state": {"method": "r²SCAN", "program": "our DFT code", "energy_above_hull_meV_per_atom": 32, "magnetic_order": "none"}, "notes_on_the_results": {"notes": ["Aligned by the mean electrostatic potential, HSE06's valence-band top lies 0.39 eV below r²SCAN's, and its conduction-band bottom 0.16 eV above r²SCAN's, whose gap is 2.15 eV with the supercell's settings. Unless it is said below, a deep level stays put while those edges move, so its depth changes by that edge's shift.", "The level (+1/−1) takes more than one electron at once (negative U), and there the charge 0 lies 0.56 eV higher by a hydrogen-like estimate.", "At a charge of +1, it has 1 S at 1.33 Å. At a charge of −1, it has 3 Cd at 1.96 to 2.08 Å."]}, "run_times": {"this_property": ["Our DFT code, r²SCAN single point (8 atoms, 75 k-points): 5 s on 4 vCPUs (AMD EPYC 9R45).", "Our DFT code, HSE06 single point with band energies (8 atoms, 75 k-points, bands at 2 k-points): 43 s on 16 vCPUs (Intel Xeon).", "Our DFT code, r²SCAN single point with band energies (8 atoms, 5×5×5 k-mesh, bands at 4 k-points): 8 s on 4 vCPUs (Intel Xeon Platinum 8175M).", "Our DFT code, r²SCAN DFPT Γ-point phonons, permittivity and Born charges with their ground state (8 atoms, 5×5×5 k-mesh, further k-points of its own for the field's response): 28 s on 16 vCPUs (AMD EPYC).", "pydefect, finite-size charge corrections, 10 runs: 2 to 3 s each on 4 vCPUs (AMD EPYC), summing to 28 s.", "Its runs, timed or not, include those on the perfect crystal, and any on an element, but not those behind its hull of competing phases."]}}